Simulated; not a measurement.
{"formula": "Mn5Sn7", "space_group": "I4mm", "property": "Mössbauer parameters", "of": {"nucleus": "119Sn"}, "method": {"name": "r²SCAN", "program": "dft", "known_error": "In our tests its isomer shifts missed 27 measured ones by 0.12 mm/s on average, and its splittings were typically a quarter off, and too large for tin(II)."}, "notes": ["The parameters are for atoms at rest. Velocities are for the γ ray of 23.87 keV. The splitting has the sign of eQVzz, for the excited level's tabulated quadrupole moment Q of −132 mb (Stone, IAEA, INDC(NDS)-0833, 2021). A site's number counts its element's sites in the structure's order.", "The hyperfine field rests on the calculated magnetic order, leaves out its orbital and dipolar parts, and isn't given as a value. At Sb in Pd₂MnSb it was 15% too large (Phys. Rev. C 13, OSTI 7362589).", "The isomer shift is against CaSnO₃ or SnO₂, from the density at the nucleus by a straight line that is fitted to the measured shifts of 27 sites. How well it ranks similar crystals hasn't been tested.", "Spin–orbit coupling is left out, which can move the gradients at and beside Sn. In our tests it moved some heavy elements' by next to nothing, and Bi's in Bi₂Se₃ by over half.", "The gradients are those of the magnetic state, whose order, uneven filling of the orbitals or slight distortion can give a site a gradient or an asymmetry that the structure's symmetry forbids.", "The remaining notes are on the crystal's structure and ground state.", "r²SCAN puts grey tin, the reference for Sn, about 0.1 eV per atom too far below white tin, the metal (against the real difference in Mehl et al., arXiv:2010.07168). So a metal's formation energy can be about 0.1 eV too high for each Sn atom, as our fit to measured intermetallics also finds, with a wide scatter. That changes its energy above the hull only where elemental Sn is a competing phase.", "A non-collinear magnetic order, of which none was calculated, may be lower.", "r²SCAN can give a metal moments that are too large, or that the real one lacks, and can choose the wrong order.", "r²SCAN's large moments on Mn made several metals' volumes over 5% too large in our tests."], "caution": "The crystal's structure or ground state is in some doubt; see the notes after the results.", "structure": {"cell": {"a": 8.767, "c": 6.633}, "sites": [["Mn", "2a", 0, 0, 0], ["Mn", "8d", 0.2267, 0, 0.2991], ["Sn", "2a", 0, 0, 0.5994], ["Sn", "4b", 0, 0.5, 0.043], ["Sn", "8c", 0.2157, 0.2157, 0.9664]], "relaxed_in": "r²SCAN", "starting_structure": "a calculated one from the Alexandria database"}, "values": {"sites": {"Sn1": {"isomer_shift_mm_per_s": 2.18, "quadrupole_splitting_mm_per_s": 1.42, "Vzz_1e21_V_per_m2": -17.1, "asymmetry": 0, "Vzz_axis": "along c (towards a neighbouring Mn)", "contact_hyperfine_field_T": null}, "Sn2": {"isomer_shift_mm_per_s": 2.25, "quadrupole_splitting_mm_per_s": 0.33, "Vzz_1e21_V_per_m2": -3.92, "asymmetry": 0.23, "Vzz_axis": "at right angles to c", "contact_hyperfine_field_T": null}, "Sn3": {"isomer_shift_mm_per_s": 2.19, "quadrupole_splitting_mm_per_s": 1.78, "Vzz_1e21_V_per_m2": -21.4, "asymmetry": 0.21, "Vzz_axis": "at 21° to its shortest bond (to Mn)", "contact_hyperfine_field_T": null}}, "mean_isomer_shift_mm_per_s": 2.21}, "ground_state": {"method": "r²SCAN", "program": "dft", "energy_above_hull_meV_per_atom": 79, "magnetic_order": "ferrimagnetic", "kind_of_order_is_decided_in_this_method": false}, "notes_on_the_results": {"notes": ["At Sn1 the calculation gives a contact hyperfine field of +52.3 T, counted as positive along the crystal's net spin moment.", "At Sn2 the calculation gives a contact hyperfine field of +53.2 T, counted as positive along the crystal's net spin moment.", "At Sn3 the calculation gives a contact hyperfine field of +20.8 T, counted as positive along the crystal's net spin moment.", "By Löwdin's projections, Sn1's valence shell holds 1.61 s and 2.88 p electrons, of which the p orbital along the axis of Vzz holds 1.13 electrons, and the two across it 0.88 each on average; Sn2's valence shell holds 1.57 s and 2.77 p electrons, of which the p orbital along the axis of Vzz holds 0.95 electrons, and the two across it 0.91 each on average; Sn3's valence shell holds 1.58 s and 2.82 p electrons, of which the p orbital along the axis of Vzz holds 1.13 electrons, and the two across it 0.84 each on average. These counts move charge from anions to cations, so they compare only between sites with like neighbours, and to about 0.03 electron. In our tests such counts followed large changes of a gradient, but not always those of about 10%. In a few test crystals an s electron was worth about +3.6 mm/s of shift, and a p electron −0.4.", "The remaining notes are on the crystal's structure and ground state.", "The magnetic order is undecided, since the lowest states are too close to rank with confidence."]}, "run_times": {"this_property": ["r²SCAN single point with electric field gradients, 2 runs (12 atoms, spin-polarised): 46 s (320 k-points) and 67 s (720 k-points) on 16 vCPUs (AMD EPYC).", "r²SCAN single point (12 atoms, 320 k-points, spin-polarised): 51 s on 16 vCPUs (AMD EPYC).", "Together these used 44 vCPU-minutes."]}}